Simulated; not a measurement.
{"material": "amorphous SiO₂/largely crystalline HfO₂ with an oxide layer of 50% Li and 50% Sr", "family": "dipole layers between amorphous silica and largely crystalline hafnia", "design": {"dopant": "Sr", "codopant": "Li", "share": 50}, "added_cations_1e14_per_cm2": {"Li": 3.63, "Sr": 3.63}, "method": "Learned potentials made this structure. NEP89 quenched the two films, and PET-MAD relaxed them, and then, with every mass set to 25 u, melted the middle of the stack at 5000 K, held it at 3200 K for 4.5 ps, cooled it to 1400 K in 9 ps and then to 100 K, and relaxed it. r²SCAN at 500 eV (PAW, Γ point, dipole correction) then relaxed it for up to 12 steps, towards 0.12 eV/Å. Atoms tagged 0 stayed where the potentials put them, and those tagged 2 moved as one body. The undoped stacks' and crystalline oxides' values were calculated beforehand in the DFT code, with the same PAW files. A threshold shift is the vacuum step of a blank, which is the same stack with a layer of HfO₂, less this stack's.", "check_against_measurements": "This method missed its check: for six elements, differences between mean shifts were 0.32 V off, where 0.25 was allowed and predicting no change gives 0.44. That supports a large change's direction, and not its size. The other quantities are unchecked. No measured shift was compared for Li. Measured with Sr alone, in other stacks: the most negative of five caps of unknown dose (Kirsch et al., Applied Physics Letters, 2008), whose shifts were 0.25 to 0.6 V in size (Sivasubramani et al., VLSI Symposium 2007).", "limits": "There is no silicon channel, gate metal or fixed charge, and the layer was put at the interface by hand. The potentials have no explicit long-range electrostatics. PET-MAD's energies favour large dipoles more than r²SCAN's do, so it probably exaggerates differences between layers. The slab's free faces can set its gap. The melt's height is fixed by an assumed volume for each oxide, which the added thickness mostly repeats.", "note": "This is one small glass. Its step scatters from glass to glass by 0.6 to 1.2 V, depending on the layer, so only the mean of many is a prediction. A state's shares are as the DFT code divides it among the atoms, and another division would give other shares.", "zero_of_the_shifts": "The blank only adds HfO₂ to HfO₂, which should shift nothing, yet its vacuum step lies 0.26 ± 0.05 V from that of the stack with no layer, for an unknown cause. So the zero of these shifts is unsure by about that much, and those from the blank were mostly more negative than the measured ones.", "threshold_shift_of_all_cells_V": {"mean": -0.884, "standard_error": 0.082, "cells": 128, "mean_from_the_stack_with_no_layer": -0.619}, "r2SCAN": {"vacuum_step_hafnia_less_silica_eV": -0.904, "slab_gap_eV": 4.586, "highest_filled_state_shares": {"Si": 0.0, "O": 0.95, "Hf": 0.04, "Sr": 0.0, "Li": 0.0}, "lowest_empty_state_shares": {"Si": 0.0, "O": 0.41, "Hf": 0.58, "Sr": 0.0, "Li": 0.0}, "threshold_shift_V": -0.64, "largest_force_left_eV_per_angstrom": 0.077, "dopants": {"Li": {"effective_coordination_number": 3.27, "oxygen_bond_angstrom": 2.01, "share_of_its_oxygens_on_Si": 0.69, "share_of_its_oxygens_on_Hf": 0.38}, "Sr": {"effective_coordination_number": 4.6, "oxygen_bond_angstrom": 2.541, "share_of_its_oxygens_on_Si": 0.41, "share_of_its_oxygens_on_Hf": 0.65}}, "Si_O_Si_bridges": 43, "oxygens_on_one_Si": 10, "O_O_bonds": 0}, "structure_from_the_learned_potentials": {"cell_angstrom": [10.5, 10.5, 28.0], "elements": "Si O Si Si Si O O O O Si O O Si O O O O O Si O O Si O O Si Si O Si O Si O O O O Si O O Si O Si O O O Si Si O Si Si Si O Si O O O Si O O O O O O O O Si O O O O O Si O O Hf O Hf O O O O O O Hf O O O Hf Hf O Hf O O Hf Hf Hf O O Hf O Hf O O Hf Hf Hf O Hf O O O Hf O O Hf Hf Hf O O O O O O Hf O O Hf O O O O O O O O O O Hf O O Hf Hf O O O O Sr Li Sr Li O O O Li O Sr O Li O Sr", "tags": "00001001110001000001110011011001110110111000011011000011100110111100100022121212221221212222211121112112212222112212212112211122222111111211111111111111111111", "positions_angstrom": [[8.664, 9.329, 6.16], [10.185, 8.838, 6.099], [7.684, 6.596, 6.013], [7.259, 2.282, 8.439], [9.616, 7.49, 10.725], [2.057, 10.131, 6.081], [5.978, 1.662, 7.645], [4.734, 6.286, 14.169], [4.668, 8.268, 12.339], [2.774, 2.362, 9.019], [9.453, 3.037, 5.166], [3.985, 9.291, 7.556], [4.941, 5.082, 6.186], [8.673, 0.363, 12.157], [10.035, 4.465, 7.415], [1.264, 8.725, 8.144], [8.048, 9.364, 7.68], [1.68, 3.224, 8.212], [7.469, 8.053, 8.479], [3.697, 0.249, 12.068], [3.265, 7.598, 9.466], [2.213, 0.491, 11.396], [6.226, 5.941, 5.67], [8.746, 0.332, 5.549], [5.243, 4.392, 9.159], [4.138, 7.78, 13.854], [8.416, 2.32, 7.323], [7.367, 1.167, 11.469], [4.124, 3.2, 9.267], [5.539, 1.998, 6.099], [4.389, 0.881, 5.829], [9.408, 6.033, 11.406], [0.571, 7.318, 9.988], [7.542, 1.357, 9.81], [3.386, 0.126, 6.87], [2.214, 1.802, 10.436], [0.518, 4.664, 9.901], [2.026, 5.938, 6.033], [10.039, 8.722, 11.69], [4.881, 9.731, 11.628], [6.75, 3.736, 8.977], [6.88, 1.986, 5.176], [7.811, 8.13, 5.411], [4.512, 8.522, 8.857], [0.859, 4.606, 8.329], [10.213, 3.699, 12.4], [1.579, 6.099, 13.662], [1.22, 8.806, 6.523], [0.15, 4.913, 11.477], [5.134, 5.27, 10.488], [9.922, 4.499, 5.786], [8.8, 5.603, 5.391], [1.813, 5.718, 7.634], [5.887, 7.891, 8.338], [9.044, 9.386, 12.819], [1.553, 5.644, 12.065], [6.227, 0.049, 11.984], [4.932, 5.23, 7.789], [3.539, 5.602, 5.568], [1.982, 9.599, 10.526], [2.266, 5.0, 14.598], [0.9, 5.006, 5.27], [4.922, 9.531, 10.034], [1.756, 8.327, 9.579], [8.263, 7.93, 9.903], [8.068, 8.16, 13.187], [4.967, 3.49, 5.875], [1.839, 7.519, 5.78], [1.128, 0.585, 12.522], [8.409, 1.913, 5.752], [7.998, 6.759, 7.627], [3.024, 1.074, 8.114], [6.212, 5.428, 21.308], [7.323, 3.678, 21.018], [4.473, 0.196, 18.561], [10.045, 0.176, 20.82], [3.29, 3.47, 16.821], [7.654, 1.929, 22.832], [4.892, 3.288, 14.132], [4.845, 1.926, 22.784], [10.044, 3.671, 20.816], [3.547, 0.175, 22.407], [3.46, 8.863, 18.405], [2.075, 0.175, 21.015], [7.325, 0.18, 21.018], [10.162, 7.218, 18.527], [0.96, 1.925, 21.297], [0.393, 5.44, 19.067], [0.962, 8.926, 21.3], [2.403, 8.926, 22.83], [2.402, 1.928, 22.823], [8.799, 3.676, 22.405], [0.962, 5.424, 21.298], [10.053, 3.599, 18.633], [5.97, 2.088, 18.989], [7.142, 2.538, 12.2], [6.212, 8.93, 21.306], [5.609, 4.309, 16.819], [7.098, 5.555, 17.319], [0.484, 3.265, 16.922], [4.796, 0.178, 20.824], [4.502, 7.191, 18.789], [9.081, 7.526, 14.966], [8.799, 0.178, 22.407], [7.656, 5.427, 22.834], [2.073, 1.979, 17.408], [10.097, 1.926, 22.776], [4.846, 5.427, 22.783], [2.074, 7.176, 21.016], [6.209, 1.929, 21.307], [8.438, 10.216, 17.959], [3.408, 0.581, 16.815], [3.548, 7.175, 22.408], [3.545, 3.676, 22.407], [10.196, 0.251, 18.706], [10.042, 7.174, 20.816], [4.846, 8.925, 22.78], [3.462, 5.535, 18.633], [2.402, 5.425, 22.829], [0.051, 6.344, 14.098], [8.339, 4.017, 17.677], [8.802, 7.176, 22.408], [7.656, 8.932, 22.834], [0.886, 1.954, 19.175], [4.517, 3.808, 18.598], [10.466, 7.611, 16.611], [4.794, 7.176, 20.823], [10.097, 5.424, 22.773], [4.794, 3.676, 20.824], [2.074, 3.677, 21.012], [10.098, 8.921, 22.776], [5.722, 7.201, 17.161], [5.914, 8.956, 19.233], [7.946, 1.751, 15.763], [3.447, 1.995, 18.948], [7.002, 8.821, 17.459], [8.205, 7.194, 18.188], [7.324, 7.179, 21.023], [7.473, 1.634, 17.649], [4.129, 4.543, 15.288], [0.544, 8.918, 19.149], [7.841, 8.906, 15.717], [8.933, 1.9, 18.966], [9.986, 9.47, 14.163], [9.587, 3.825, 15.0], [1.04, 9.258, 13.016], [6.327, 4.704, 12.512], [10.3, 1.823, 12.19], [8.05, 5.856, 15.502], [4.284, 8.994, 14.862], [5.996, 0.144, 17.172], [3.537, 6.158, 10.856], [6.034, 5.388, 19.176], [5.483, 0.884, 14.725], [2.438, 7.54, 13.697], [9.085, 0.026, 15.607], [0.682, 0.425, 16.996], [2.151, 9.06, 16.292]]}, "structure_after_r2SCAN": {"cell_angstrom": [10.5, 10.5, 28.0], "elements": "Si O Si Si Si O O O O Si O O Si O O O O O Si O O Si O O Si Si O Si O Si O O O O Si O O Si O Si O O O Si Si O Si Si Si O Si O O O Si O O O O O O O O Si O O O O O Si O O Hf O Hf O O O O O O Hf O O O Hf Hf O Hf O O Hf Hf Hf O O Hf O Hf O O Hf Hf Hf O Hf O O O Hf O O Hf Hf Hf O O O O O O Hf O O Hf O O O O O O O O O O Hf O O Hf Hf O O O O Sr Li Sr Li O O O Li O Sr O Li O Sr", "tags": "00001001110001000001110011011001110110111000011011000011100110111100100022121212221221212222211121112112212222112212212112211122222111111211111111111111111111", "positions_angstrom": [[8.664, 9.329, 6.16], [10.185, 8.838, 6.099], [7.684, 6.596, 6.013], [7.259, 2.282, 8.439], [9.591, 7.667, 10.746], [2.057, 10.131, 6.081], [5.978, 1.662, 7.645], [4.62, 6.78, 14.224], [4.692, 8.548, 12.314], [2.785, 2.378, 8.998], [9.453, 3.037, 5.166], [3.985, 9.291, 7.556], [4.941, 5.082, 6.186], [8.744, 0.736, 12.126], [10.035, 4.465, 7.415], [1.264, 8.725, 8.144], [8.048, 9.364, 7.68], [1.68, 3.224, 8.212], [7.469, 8.053, 8.479], [3.816, 0.518, 11.908], [3.254, 7.649, 9.504], [2.269, 0.615, 11.374], [6.226, 5.941, 5.67], [8.746, 0.332, 5.549], [5.243, 4.396, 9.153], [4.001, 8.218, 13.783], [8.416, 2.32, 7.323], [7.381, 1.396, 11.43], [4.142, 3.19, 9.252], [5.539, 1.998, 6.099], [4.389, 0.881, 5.829], [9.371, 6.196, 11.404], [0.558, 7.456, 10.05], [7.607, 1.427, 9.79], [3.386, 0.126, 6.87], [2.148, 1.899, 10.4], [0.514, 4.762, 9.894], [2.026, 5.938, 6.033], [9.999, 8.997, 11.589], [4.962, 9.935, 11.524], [6.745, 3.749, 8.954], [6.88, 1.986, 5.176], [7.811, 8.13, 5.411], [4.512, 8.522, 8.857], [0.859, 4.606, 8.329], [10.201, 3.894, 12.406], [1.459, 6.503, 13.568], [1.22, 8.806, 6.523], [0.122, 5.089, 11.453], [5.072, 5.31, 10.451], [9.922, 4.499, 5.786], [8.8, 5.603, 5.391], [1.813, 5.718, 7.634], [5.887, 7.891, 8.338], [9.061, 9.735, 12.725], [1.488, 5.876, 12.024], [6.32, 0.208, 11.888], [4.932, 5.23, 7.789], [3.539, 5.602, 5.568], [2.024, 9.709, 10.525], [2.141, 5.45, 14.541], [0.9, 5.006, 5.27], [4.963, 9.61, 9.955], [1.763, 8.421, 9.604], [8.225, 8.002, 9.911], [8.031, 8.561, 13.088], [4.967, 3.49, 5.875], [1.839, 7.519, 5.78], [1.268, 0.725, 12.571], [8.409, 1.913, 5.752], [7.998, 6.759, 7.627], [3.024, 1.074, 8.114], [6.015, 6.215, 21.137], [7.127, 4.465, 20.847], [4.314, 0.939, 18.38], [9.848, 0.963, 20.649], [3.115, 4.199, 16.766], [7.458, 2.716, 22.661], [4.763, 3.751, 14.033], [4.649, 2.713, 22.613], [9.847, 4.458, 20.645], [3.351, 0.962, 22.236], [3.292, 9.618, 18.215], [1.879, 0.962, 20.844], [7.128, 0.968, 20.848], [9.989, 7.964, 18.404], [0.763, 2.712, 21.126], [0.213, 6.196, 18.918], [0.765, 9.713, 21.129], [2.207, 9.714, 22.659], [2.206, 2.715, 22.652], [8.603, 4.463, 22.234], [0.765, 6.211, 21.127], [9.872, 4.353, 18.481], [5.785, 2.821, 18.822], [6.998, 2.765, 12.088], [6.016, 9.717, 21.135], [5.473, 4.946, 16.702], [6.913, 6.274, 17.174], [0.328, 4.017, 16.791], [4.599, 0.966, 20.653], [4.336, 7.949, 18.61], [8.983, 8.052, 14.917], [8.602, 0.965, 22.236], [7.46, 6.214, 22.663], [1.891, 2.702, 17.267], [9.901, 2.714, 22.606], [4.649, 6.214, 22.612], [1.877, 7.963, 20.845], [6.013, 2.716, 21.136], [8.264, 10.959, 17.757], [3.24, 1.325, 16.609], [3.352, 7.962, 22.237], [3.349, 4.463, 22.236], [9.995, 1.01, 18.539], [9.846, 7.962, 20.645], [4.649, 9.712, 22.609], [3.307, 6.293, 18.489], [2.206, 6.212, 22.658], [-0.058, 6.826, 13.985], [8.156, 4.745, 17.551], [8.605, 7.963, 22.237], [7.459, 9.719, 22.663], [0.693, 2.71, 19.011], [4.331, 4.54, 18.476], [10.369, 8.246, 16.488], [4.598, 7.963, 20.652], [9.901, 6.211, 22.602], [4.598, 4.463, 20.654], [1.878, 4.464, 20.841], [9.901, 9.708, 22.605], [5.571, 7.933, 16.986], [5.749, 9.735, 19.042], [7.892, 2.469, 15.604], [3.254, 2.689, 18.812], [6.844, 9.558, 17.263], [8.046, 7.924, 18.0], [7.127, 7.966, 20.852], [7.297, 2.396, 17.451], [4.017, 5.054, 15.174], [0.35, 9.689, 18.978], [7.747, 9.53, 15.546], [8.741, 2.642, 18.784], [9.99, 9.85, 14.065], [9.41, 4.368, 14.896], [1.03, 9.399, 12.94], [6.295, 4.947, 12.47], [10.421, 2.016, 12.278], [7.884, 6.43, 15.364], [4.034, 9.505, 14.71], [5.83, 0.882, 16.949], [3.359, 6.058, 10.757], [5.86, 6.16, 19.014], [5.153, 1.346, 14.535], [2.337, 7.927, 13.491], [8.964, 0.638, 15.486], [0.477, 1.176, 16.817], [1.923, 9.807, 16.097]]}, "run_times": ["melt and quench of 2 cells with the learned potential PET-MAD, 64 runs (158 atoms): 2,682 to 5,552 s each on 4 vCPUs (AMD EPYC, Intel Xeon).", "r²SCAN relaxation, 128 runs (158 atoms): 75 to 1,528 s each on 16 vCPUs (AMD EPYC, Intel Xeon).", "HSE06 single point, 4 runs (158 atoms): 374 to 922 s each on 16 vCPUs (AMD EPYC, Intel Xeon)."]}